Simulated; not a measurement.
{"formula": "Ti2MoTc3", "space_group": "P4/mmm", "property": "plasma frequency and Fermi velocity", "method": {"name": "r²SCAN", "program": "The DFT code and BoltzTraP2 26.3.1", "known_error": "In our tests on 28 metals, its plasma frequencies missed the measured ones by 13% in the median and were mostly too high, most of all in the magnets Fe and FeSn, at 1.7 and 2.6 times the measured."}, "notes": ["BoltzTraP2 interpolated the bands from 3728 irreducible k-points. The sums over the Fermi surface are at 300 K, without spin–orbit coupling. The plasma frequency is Drude's, unscreened. All electrons are taken to have one mean free path λ, which isn't calculated. Correlations that make electrons heavier are left out."], "structure": {"cell": {"a": 3.094, "c": 9.302}, "sites": [["Ti", "2g", 0, 0, 0.337], ["Mo", "1a", 0, 0, 0], ["Tc", "1d", 0.5, 0.5, 0.5], ["Tc", "2h", 0.5, 0.5, 0.1642]], "relaxed_in": "r²SCAN", "starting_structure": "a calculated one from the Open Quantum Materials Database"}, "values": {"plasma_frequency_eV": 5.46, "rms_fermi_velocity_1e5_m_per_s": 4.83, "resistivity_times_mean_free_path_1e-16_ohm_m2": 9.64, "lowest_plasma_frequency_eV": 4.88, "highest_plasma_frequency_eV": 5.73, "resistivity_times_mean_free_path_along_best_axis_1e-16_ohm_m2": 9.12, "resistivity_times_mean_free_path_along_worst_axis_1e-16_ohm_m2": 10.9}, "ground_state": {"method": "r²SCAN", "program": "dft", "energy_above_hull_meV_per_atom": 20, "magnetic_order": "none"}, "notes_on_the_results": {"notes": ["The plasma frequency is 5.73 eV in the ab plane and 4.88 along c, with a root mean square of 5.46. On their own k-mesh, these sums have 0.73 states per eV and atom at the Fermi level.", "The resistivity times λ is 9.12 × 10⁻¹⁶ Ω m² in the ab plane and 10.9 along c, with a harmonic mean of 9.64.", "The remaining notes are on the crystal's structure and ground state.", "The crystal lies 20 meV per atom above another structure of this formula, one built by analogy with a form of Ti₂ReTc₃, in space group Cmmm."]}, "run_times": {"this_property": ["r²SCAN single point with band energies, 6 runs (6 atoms, 486 k-points): from 17 s (bands at 98 k-points) to 36 s (bands at 320 k-points) on 4 vCPUs (Intel Xeon), summing to 2.4 min.", "r²SCAN single point with band energies, 4 runs (6 atoms, 486 k-points): from 7 s (bands at 528 k-points) to 17 s (bands at 1,397 k-points) on 16 vCPUs (Intel Xeon), summing to 50 s.", "BoltzTraP2, band interpolation and Boltzmann transport, 4 runs (6 atoms, 5 bands): from 6 s (98 irreducible k-points) to 16 s (1,397 irreducible k-points) on 4 vCPUs (AMD EPYC), summing to 37 s.", "BoltzTraP2, band interpolation and Boltzmann transport (6 atoms, 5 bands, 3,728 irreducible k-points): 74 s on 32 vCPUs (AMD EPYC).", "Together these used 65 vCPU-minutes."]}}